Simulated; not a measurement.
{"formula": "CrB2", "space_group": "P6/mmm", "property": "sound speeds, the Debye temperature, and rough estimates of the thermal conductivity", "method": {"name": "Christoffel's equation for sound, starting from the crystal as relaxed in BEEF-vdW", "program": "VASP 6.6.1", "run_in": "BEEF-vdW", "by_quantity": ["Debye temperature, longitudinal speed of sound, transverse speed of sound: BEEF-vdW, from the elastic constants"], "in_general": "The elastic constants, from strained cells in the ground state's own method, give the speeds and the Debye temperature. Cahill's model gives the conductivity of a glass, and Slack's formula a rough one for the crystal, with no scattering calculated and the anharmonicity guessed from Poisson's ratio. In our test on 51 measured crystals, with r²SCAN's elastic constants, Slack's was typically off by a factor of 2.6, either way. The ground state's own program gives the stresses. Our own scripts fit the elastic constants to them, and apply the published formulas."}, "structure": {"cell": {"a": 2.961, "c": 3.06}, "sites": [["Cr", "1a", 0, 0, 0], ["B", "2d", "1/3", "2/3", 0.5]], "relaxed_in": "BEEF-vdW", "starting_structure": "a measured one from the Crystallography Open Database"}, "values": {"longitudinal_sound_speed_of_a_polycrystal_in_km/s": 9.77, "shear_sound_speed_of_a_polycrystal_in_km/s": 6.03, "Debye_mean_of_the_sound_speeds_in_km/s": 6.61, "highest_sound_speed_in_any_direction_in_km/s": 10.65, "lowest_sound_speed_in_any_direction_in_km/s": 5.45, "acoustic_impedance_of_a_polycrystal_in_MRayl": 51.4, "Debye_temperature_from_the_elastic_constants_in_K": 995, "least_lattice_thermal_conductivity_at_300_K_by_Cahill's_model_in_W/(m_K)": 1.86, "lattice_thermal_conductivity_at_300_K_by_Slack's_formula_in_W/(m_K)": null}, "notes_on_the_results": {"notes": ["Sound, from the elastic constants by VASP's BEEF-vdW: in a polycrystal 9.77 km/s lengthwise and 6.03 in shear, from a bulk modulus of 247 GPa, a shear modulus of 191 GPa and a density of 5.26 g/cm³. Its acoustic impedance is 51.4 MRayl.", "The three waves' speeds in km/s are 10.65, 6.72 and 5.45 along a; 8.85, 5.45 and 5.45 along c. Over all directions they range from 5.45 to 10.65.", "Debye temperature: 995 K, from a mean speed of 6.61 km/s, which is over the single crystal's directions and weights the slowest waves most.", "Cahill's model gives 1.86 W/(m K) at 300 K for the conductivity that its lattice would have as a glass, which is roughly the least that it could have.", "In BEEF-vdW it is a metal, whose electrons carry and scatter heat, so Slack's estimate is left out."]}, "run_times": {"this_calculation": ["The learned potential PET-OMat, finite-difference Hessian to precondition DFT's relaxation, 7 runs (6 atoms): 9 to 12 s each on 4 vCPUs (Intel Xeon), summing to 74 s.", "VASP, BEEF-vdW relaxation in a fixed cell for the elastic constants, 7 runs (6 atoms, 6,578 k-points, spin-polarised): from 5.7 min (2 steps) to 42 min (3 steps) on 16 vCPUs, summing to 3.0 h.", "Together these used 48 vCPU-hours."]}}